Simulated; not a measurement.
{"formula": "YMn2Ga4", "space_group": "I4/mmm", "property": "plasma frequency and Fermi velocity", "method": {"name": "r²SCAN", "program": "The DFT code and BoltzTraP2 26.3.1", "known_error": "In our tests on 28 metals, its plasma frequencies missed the measured ones by 13% in the median and were mostly too high, most of all in the magnets Fe and FeSn, at 1.7 and 2.6 times the measured."}, "notes": ["BoltzTraP2 interpolated the bands from 100 irreducible k-points. The sums over the Fermi surface are at 300 K, without spin–orbit coupling. The plasma frequency is Drude's, unscreened. All electrons are taken to have one mean free path λ, which isn't calculated. Correlations that make electrons heavier are left out.", "These are the figures of the magnetic order that is given, and can change much with that order.", "The remaining notes are on the crystal's structure and ground state.", "r²SCAN can give a metal moments that are too large, or that the real one lacks, and can choose the wrong order."], "structure": {"cell": {"a": 6.634, "c": 5.285}, "sites": [["Y", "2a", 0, 0, 0], ["Mn", "4d", 0, 0.5, 0.25], ["Ga", "8h", 0.3045, 0.3045, 0]], "relaxed_in": "r²SCAN", "starting_structure": "a calculated one from the Alexandria database"}, "values": {"plasma_frequency_eV": 2.98, "rms_fermi_velocity_1e5_m_per_s": 3.98, "resistivity_times_mean_free_path_1e-16_ohm_m2": 23.4, "lowest_plasma_frequency_eV": 2.69, "highest_plasma_frequency_eV": 3.49, "resistivity_times_mean_free_path_along_best_axis_1e-16_ohm_m2": 17.7, "resistivity_times_mean_free_path_along_worst_axis_1e-16_ohm_m2": 27.9}, "ground_state": {"method": "r²SCAN", "program": "dft", "energy_above_hull_meV_per_atom": 72, "magnetic_order": "antiferromagnetic"}, "notes_on_the_results": {"notes": ["The plasma frequency is 2.69 eV in the ab plane and 3.49 along c, with a root mean square of 2.98. On their own k-mesh, these sums have 0.36 states per eV and atom at the Fermi level.", "The resistivity times λ is 27.9 × 10⁻¹⁶ Ω m² in the ab plane and 17.7 along c, with a harmonic mean of 23.4."]}, "run_times": {"this_property": ["r²SCAN single point with band energies, 3 runs (14 atoms, 384 k-points, spin-polarised): from 17 s (bands at 42 k-points) to 49 s (bands at 320 k-points) on 16 vCPUs (AMD EPYC), summing to 93 s.", "BoltzTraP2, band interpolation and Boltzmann transport, 2 runs (14 atoms, 12 bands): 4 s (42 irreducible k-points) and 5 s (100 irreducible k-points) on 4 vCPUs (AMD EPYC).", "Together these used 25 vCPU-minutes."]}}